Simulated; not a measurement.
{"molecule": "PdOBr", "what": "The cross section and rate for the ionisation of bromooxopalladium by electrons, with its polarisability, in the gas", "formula": "BrOPd", "about": "Each species is calculated as one molecule in vacuum, in its lowest form found. Molecules are chosen to fill series, and some have never been made.", "series": ["The ions of MOBr, in the gas", "The ions of Pd(O)X, in the gas"], "method": {"structure": "The lowest form found of the neutral, a quartet, from starts that the learned potential OrbMol-v2 proposed. It was relaxed in ωB97X-D3(BJ), in PySCF.", "cross_section": "The binary-encounter-Bethe (BEB) model of Kim and Rudd (Phys. Rev. A 50, 3954), a formula with no fitted constant, on the binding and kinetic energies of Hartree–Fock orbitals from PySCF 2.15.1. Those are in def2-TZVP. The level with the largest share (94%) of the orbital that ωB97X-D3(BJ)'s ion lacks is moved to ωB97M-V's vertical ionisation energy, as is any that lies above that, and the others keep Hartree–Fock's energies, which are often too deep. The rates depend strongly on those levels, so they're rougher than the peak. It's the total over all the ions that a collision gives, but leaves out excitation followed by autoionisation. Orbitals of like energies are listed together. Atoms beyond Ne have that basis uncontracted, and SBKJC core potentials, after Huo and Kim (Chem. Phys. Lett. 319, 576). Ionisation from those cores is left out.", "on_G₀W₀'s_levels": "The same sum, on ωB97X-D3(BJ)'s orbitals in that basis, with their binding energies from PySCF's G₀W₀ (density-fitted, by analytic continuation), and with no level moved. Each estimates a band of the photoelectron spectrum, without spin–orbit coupling, though beyond about 20 eV a real band often breaks up into satellites. Levels that DFT puts deeper than 40 eV only keep DFT's energies, and are marked so. A level's make-up is Löwdin's, in the free atoms' orbitals. Each spin has levels of its own, which only roughly stand for the ion's multiplets.", "dipole_and_polarisability": "ωB97M-V without its VV10 term, in PySCF, with all electrons in x2c-TZVPPall and diffuse functions. The polarisability is the electronic part alone, from the dipole in small static fields."}, "checks_against_measurements": ["On 1 measured peak cross section of a transition metal's compound, BEB on Hartree–Fock's levels is off by 0.30 Å² (2.0%), but that is too few to judge. BEB on G₀W₀'s levels is off by 9.7%.", "The rates, and the cross sections away from the peak, aren't checked.", "On 23 measured first photoelectron bands of transition metals' compounds (mostly closed shells), G₀W₀ is off by a mean of 0.25 eV (2.6%) and at most 0.7 eV, which passes the limit of 5% that was set beforehand. Their deeper levels aren't checked.", "On 16 measured polarisabilities (of hydrides, halides, three metallocenes and OsO4), ωB97M-V is off by a mean of 0.31 Å³ (3.6%), which passes the limit of 6% that was set beforehand, as do its trends. It had no case like this one, so this counts as unchecked."], "doubts": ["Some of these results are doubtful; see the notes after them."], "vertical_ionisation_energy_eV": {"ωB97M-V": 9.95, "PBE0-D3(BJ)": 10.05, "r²SCAN-D4": 10.1, "B2GP-PLYP-D3(BJ)": 10.18, "CCSD(T)": 10.11}, "Hartree–Fock_orbitals_[binding_eV,kinetic_eV,electrons]": [[10.0, 21.3, 4, "moved to the ionisation energy"], [10.8, 25.0, 1], [11.5, 23.2, 1], [13.6, 84.5, 2], [14.1, 69.5, 3], [14.9, 85.0, 2], [15.4, 87.0, 2], [17.7, 65.6, 1], [21.1, 72.0, 1], [21.8, 70.0, 2], [26.4, 14.4, 2], [32.9, 78.9, 1], [41.0, 88.7, 1], [69.8, 70.3, 3], [72.1, 70.3, 2], [74.4, 70.8, 1], [109.4, 44.7, 1], [112.0, 44.8, 1], [564.3, 794.6, 2]], "BEB_cross_section_Å²": {"10 eV": 0.0163, "12 eV": 0.805, "15 eV": 2.19, "20 eV": 4.47, "30 eV": 7.4, "50 eV": 9.69, "70 eV": 10.1, "100 eV": 9.88, "200 eV": 8.0, "500 eV": 4.84, "1000 eV": 2.98}, "its_peak": {"eV": 74, "Å²": 10.1}, "BEB_rate_coefficient_for_Maxwellian_electrons_m³_per_s": {"kT = 2 eV": {"value": 3.8e-16, "with_the_methods'_highest_and_lowest_ionisation_energies": [3.4e-16, 3.8e-16]}, "kT = 3 eV": {"value": 2.8e-15, "with_the_methods'_highest_and_lowest_ionisation_energies": [2.6e-15, 2.8e-15]}, "kT = 5 eV": {"value": 1.7e-14, "with_the_methods'_highest_and_lowest_ionisation_energies": [1.6e-14, 1.7e-14]}, "kT = 10 eV": {"value": 7.8e-14, "with_the_methods'_highest_and_lowest_ionisation_energies": [7.5e-14, 7.8e-14]}}, "on_G₀W₀'s_levels": {"G₀W₀_levels_[binding_eV,kinetic_eV,electrons,make-up]": [[10.2, 29.0, 2, "89% Br 4p"], [10.3, 22.0, 2, "87% Br 4p"], [10.9, 38.4, 1, "50% Br 4p, 23% Pd 4d"], [11.3, 29.8, 1, "77% Br 4p"], [12.1, 54.2, 1, "38% O 2p, 36% Br 4p"], [12.1, 84.6, 2, "100% Pd 4d"], [12.8, 77.1, 2, "46% Pd 4d, 44% O 2p"], [13.3, 85.1, 2, "100% Pd 4d"], [13.5, 64.5, 2, "65% Pd 4d, 29% O 2p"], [14.8, 64.5, 1, "48% O 2p, 32% Pd 4d"], [16.0, 69.2, 2, "53% O 2p, 46% Pd 4d"], [16.7, 72.6, 1, "49% O 2p, 39% Pd 4d"], [23.3, 14.7, 2, "93% Br 4s"], [28.1, 80.4, 1, "88% O 2s"], [31.4, 85.6, 1, "91% O 2s"], [63.2, 71.1, 5, "100% Pd 4p", "DFT's"], [65.5, 71.1, 1, "99% Pd 4p", "DFT's"], [99.0, 45.5, 2, "99% Pd 4s", "DFT's"], [525.8, 794.0, 2, "100% O 1s", "DFT's"]], "BEB_cross_section_Å²": {"12 eV": 0.596, "15 eV": 2.16, "20 eV": 4.72, "30 eV": 8.02, "50 eV": 10.6, "70 eV": 11.2, "100 eV": 10.9, "200 eV": 8.91, "500 eV": 5.39, "1000 eV": 3.31}, "its_peak": {"eV": 76, "Å²": 11.2}, "BEB_rate_coefficient_for_Maxwellian_electrons_m³_per_s": {"kT = 2 eV": 3.3e-16, "kT = 3 eV": 2.7e-15, "kT = 5 eV": 1.7e-14, "kT = 10 eV": 8.3e-14}, "agreement": "Its first level, at 10.22 eV, is 1% above ωB97M-V's vertical ionisation energy without its spin–orbit shift. Its peak is 10% above that on Hartree–Fock's levels, and its rate at kT = 3 eV is 4% below theirs."}, "in_ωB97M-V": {"dipole_moment_D": 1.78, "mean_polarisability_Å³": 9.86}, "atoms_in_ωB97X-D3(BJ)_Å": "Pd 0.000 0.000 0.000; O 1.643 -0.150 0.603; Br -2.214 0.202 -0.814", "notes_on_the_results": {"doubts": ["In ωB97M-V, PdOBr⁺ at the neutral's structure is a mixture of spins (⟨S²⟩ is 2.92, against 2.00 for a pure triplet), and no energy is corrected for that."]}, "run_times": ["ωB97X-D3(BJ) relaxations of a neutral species, with its vibrations, and its single points in four functionals and with spin–orbit coupling, and its ions at that structure, its Hartree–Fock orbitals and its dipole in small fields, in PySCF (3 atoms): 786 s on 4 vCPUs (AMD EPYC).", "ωB97X-D3(BJ) single points of a neutral and its cation, with the neutral's Hartree–Fock orbitals and G0W0 levels, in PySCF (3 atoms): 45 s on 4 vCPUs (Intel Xeon)."]}